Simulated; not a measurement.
{"formula": "LaYBi2", "space_group": "R-3m", "property": "optical response and colour of a metal", "method": {"name": "r²SCAN+rVV10", "program": "dft", "known_error": "In our tests on 21 metals, its reflectance near 633 nm missed the measured one by 4 percentage points in the median, but by 19 to 28 in copper, TiN and AuAl₂, and in an earlier test by 38 in VN."}, "notes": ["The spectrum is that of independent particles, without local fields or spin–orbit coupling. The free electrons' damping isn't calculated, but taken as 0.1 eV. The transitions between bands are smeared by 0.1 eV, and their lifetimes, which would smooth peaks and dips, are left out.", "A reflectance is a flat surface's at normal incidence, and the colour is that of its mirror reflection in daylight. They and ε are means over polarisations. The film is free-standing and has that mean ε, and the sunlight is AM1.5G. The sphere is far smaller than the wavelength, and a value for a range is a mean over photon energy. The dip is the lowest clear local minimum from 390 to 750 nm, and its place is only rough.", "r²SCAN+rVV10 misplaces the f levels of La, so the transitions from or to them are unreliable.", "The lowest plasmon is taken as the first energy at which ε₁ rises through zero with an ε₂ under 2, or under 5 if that zero is sharp. The strongest peak of energy loss can lie far higher. Over 8 eV ε₁ often grazes zero, so the plasmon can be many eV wide, and another zero could have counted. Its energy hasn't been tested against measurement."], "values": {"unscreened_plasma_energy_of_free_electrons_eV": 1.63, "polarisation_of_plasmon_and_onset": "none, as they are those of the mean ε", "lowest_plasmon_eV": 12.51, "interband_onset_eV": null, "reflectance_percent": {"450 nm": 41, "550 nm": 40, "633 nm": 40, "650 nm": 39}, "permittivity_at_633_nm": {"ε1": 10, "ε2": 12}, "dip_in_reflectance": {"wavelength_nm": 670, "reflectance_percent": 39}, "interband_ε2": {"0.5 eV": 1.3, "0.75 eV": 4.5, "1 eV": 13, "1.25 eV": 15, "1.5 eV": 13, "2 eV": 12, "3 eV": 13, "5 eV": 9.3}, "colour_CIELAB": {"L*": 69, "a*": 1, "b*": -1, "C*": 1}, "sunlight_absorbed_by_an_opaque_piece_percent": 59, "daylight_through_a_10_nm_film_percent": 34, "width_of_hyperbolic_range_eV": 0.0, "absorption_of_a_small_sphere_in_water_um2_per_um3": {"400 to 700 nm": 11, "700 to 1350 nm": 4.4}, "mean_interband_ε2_from_800_to_2500_nm": 10}, "structure": {"cell": {"a": 4.573, "c": 22.327}, "sites": [["La", "3a", 0, 0, 0], ["Y", "3b", 0, 0, 0.5], ["Bi", "6c", 0, 0, 0.2458]], "relaxed_in": "r²SCAN+rVV10", "starting_structure": "a calculated one from the Alexandria database"}, "ground_state": {"method": "r²SCAN+rVV10", "program": "dft", "energy_above_hull_meV_per_atom": 5, "magnetic_order": "none"}, "notes_on_the_results": {"notes": ["The mean ε₁ first rises through zero at 0.38 eV, but with an ε₂ of 7.5 that is too damped to count as a plasmon. The lowest zero that is sharp, or has little loss, is the plasmon at 12.51 eV.", "Up to 8 eV, the mean ε₂ of the transitions between bands has local peaks of 16 at 1.2 eV and 14 at 3.6 eV. It is already over 1 at 0.3 eV, the lowest energy that is looked at, so no onset is given. A clear window, in which it stays under 1 just above the plasmon, is looked for only where the plasmon lies under 5 eV.", "The absorption of a small sphere of it in water has no strong, clear peak between 0.5 and 5 eV, but rises to 54 μm² per μm³ by 5 eV. The sphere's plasmon needs ε₁ near −3.5 and a small ε₂.", "From 3.89 eV to 3.96 eV, ε₁ is negative for one polarisation and positive for another. But to count as hyperbolic it has to be larger in size than ε₂ in both, and no such range is 0.05 eV wide. Within that stretch it comes nearest at 3.92 eV, where ε is −0.04 + 12i across c and 1.0 + 12i along c.", "The remaining notes are on the crystal's structure and ground state.", "Spin–orbit coupling takes the ground state's density of states at the Fermi level from 0.11 to 0.16 per eV per atom."]}, "run_times": {"this_property": ["r²SCAN+rVV10 single point with independent-particle optics (4 atoms, 500 k-points, 81 bands, k·p interpolation between the k-points): 36 s on 4 vCPUs (AMD EPYC)."]}}